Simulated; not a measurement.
{"formula": "CaY4Zn5", "space_group": "P4/mmm", "property": "plasma frequency and Fermi velocity", "method": {"name": "r²SCAN", "program": "The DFT code and BoltzTraP2 26.3.1", "known_error": "In our tests on 28 metals, its plasma frequencies missed the measured ones by 13% in the median and were mostly too high, most of all in the magnets Fe and FeSn, at 1.7 and 2.6 times the measured."}, "notes": ["BoltzTraP2 interpolated the bands from 108 irreducible k-points. The sums over the Fermi surface are at 300 K, without spin–orbit coupling. The plasma frequency is Drude's, unscreened. All electrons are taken to have one mean free path λ, which isn't calculated. Correlations that make electrons heavier are left out."], "values": {"plasma_frequency_eV": 3.7, "rms_fermi_velocity_1e5_m_per_s": 3.79, "resistivity_times_mean_free_path_1e-16_ohm_m2": 15.5, "lowest_plasma_frequency_eV": 3.29, "highest_plasma_frequency_eV": 3.88, "resistivity_times_mean_free_path_along_best_axis_1e-16_ohm_m2": 13.8, "resistivity_times_mean_free_path_along_worst_axis_1e-16_ohm_m2": 20.6}, "structure": {"cell": {"a": 3.579, "c": 17.929}, "sites": [["Ca", "1a", 0, 0, 0], ["Y", "2g", 0, 0, 0.2031], ["Y", "2g", 0, 0, 0.401], ["Zn", "1d", 0.5, 0.5, 0.5], ["Zn", "2h", 0.5, 0.5, 0.109], ["Zn", "2h", 0.5, 0.5, 0.3017]], "relaxed_in": "r²SCAN", "starting_structure": "a calculated one, made by putting other elements into a structure from the Materials Project or the Crystallography Open Database and relaxing it with the learned potential PET-OMat"}, "ground_state": {"method": "r²SCAN", "program": "dft", "energy_above_hull_meV_per_atom": 7, "magnetic_order": "none"}, "notes_on_the_results": {"notes": ["The plasma frequency is 3.88 eV in the ab plane and 3.29 along c, with a root mean square of 3.70. On their own k-mesh, these sums have 0.84 states per eV and atom at the Fermi level.", "The resistivity times λ is 13.8 × 10⁻¹⁶ Ω m² in the ab plane and 20.6 along c, with a harmonic mean of 15.5."]}, "run_times": {"this_property": ["r²SCAN single point with band energies (10 atoms, 256 k-points, bands at 45 k-points): 31 s on 4 vCPUs (AMD EPYC).", "r²SCAN single point with band energies, 2 runs (10 atoms, 256 k-points): 12 s (bands at 108 k-points) and 18 s (bands at 320 k-points) on 16 vCPUs (AMD EPYC).", "BoltzTraP2, band interpolation and Boltzmann transport, 2 runs (10 atoms, 9 bands): 4 s (45 irreducible k-points) and 5 s (108 irreducible k-points) on 4 vCPUs (AMD EPYC).", "Together these used 11 vCPU-minutes."]}}